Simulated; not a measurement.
{"formula": "ZrTiO4", "space_group": "P2/c", "property": "point defect", "of": {"defect": "Ti on Zr's site"}, "method": {"name": "r²SCAN supercell at one k-point, searched from several starting structures in PBEsol, relaxed in VASP, given its energies by single points in our DFT code, corrected for its size, and set against HSE06's band edges", "program": "VASP 6.6.1 for the supercells' structures, with our DFT code for their energies, our DFT code for the band edges and the permittivity, and pydefect 0.10.1 for the correction", "known_error": "This sort of defect wasn't checked systematically, but donors' levels deeper than 0.1 eV were 0.4 eV from measured ones on average, and anion vacancies' 0.6 eV; formation energies were 0.5 eV off for Schottky and Frenkel pairs, nearly all in halides, and a like calculation of neutral oxygen vacancies was 0.8 eV off. All those tests but the oxygen vacancies' had VASP's energies for the supercells, and not our DFT code's. The cells weren't relaxed again in our DFT code, which would usually change the energies only slightly."}, "notes": ["Charges from +4 to −2 were calculated, in a supercell of 96 atoms whose images lie 10.4 Å apart. There, at one mean-value k-point, away from Γ, VASP relaxed 23 defect structures with PBEsol, and then, with r²SCAN, the best at each charge that the defect held. A relaxation stops, often at its first step in the second functional, once it is predicted to gain under 4 meV more in the first or 8 meV in the second, and that gain is counted. One that runs out of steps may have up to 50 meV left. The size correction (after Kumagai and Oba) uses a static permittivity of 20 to 43 by axis.", "The remaining notes are on the crystal's structure and ground state.", "In a wide-gap oxide of Ti, V, Nb, Ta, Mo or W, the gap in r²SCAN is typically 0 to 15% below the measured edge of absorption, by our tests."], "caution": "Some of these results are doubtful; see the notes after them.", "structure": {"cell": {"a": 4.901, "b": 5.186, "c": 5.047, "beta": 97.34}, "sites": [["Zr", "2e", 0, 0.237, 0.25], ["Ti", "2f", 0.5, 0.6948, 0.25], ["O", "4g", 0.239, 0.0776, 0.5915], ["O", "4g", 0.2558, 0.4355, 0.9941]], "relaxed_in": "r²SCAN", "starting_structure": "a calculated one from the Alexandria database"}, "values": {"host_band_gap_eV": 4.74, "stable_charges": null, "transition_levels": [{"charges": "+3/+2", "above_valence_band_eV": null, "below_conduction_band_eV": null}, {"charges": "+2/0", "above_valence_band_eV": null, "below_conduction_band_eV": null}, {"charges": "0/-1", "above_valence_band_eV": 3.66, "below_conduction_band_eV": 1.09}], "formation_energy_with_fermi_level_at_valence_band_top_eV": {"+3": null, "+2": null, "0": 0.97, "-1": 4.63}, "formation_energy_with_fermi_level_in_mid_gap_eV": 0.97, "growth_for_these_energies": {"favours_the_defect": "most", "chemical_potentials_from_elements_at_0_K_eV": {"Ti": -7.78, "Zr": -9.03}, "in_equilibrium_with": ["solid TiO₂ from the Materials Project", "solid ZrO₂ from the Materials Project"]}, "unpaired_electrons": {"+3": null, "+2": 0, "0": 0, "-1": 1}}, "ground_state": {"method": "r²SCAN", "program": "our DFT code", "energy_above_hull_meV_per_atom": 5, "magnetic_order": "none"}, "notes_on_the_results": {"notes": ["Aligned by the mean electrostatic potential, HSE06's valence-band top lies 0.70 eV below r²SCAN's, and its conduction-band bottom 0.58 eV above r²SCAN's, whose gap is 3.46 eV with the supercell's settings. Unless it is said below, a deep level stays put while those edges move, so its depth changes by that edge's shift.", "The formation energies and levels are from single points in our DFT code with r²SCAN, at the same k-point, on the structures that VASP relaxed: the perfect cell's and the defect's at charges of +4, +3, +2, +1, 0, −1 and −2, and also as the trapped hole distorts it. The elements' energies are our DFT code's too, as the chemical potentials are. The structures, the spins, the orbitals that decide which states count and the relaxation that follows a capture are VASP's. So are r²SCAN's own gap and band edges above.", "At a charge of 0, it has 6 O at 1.94 to 2.08 Å, where Zr had 8 O at 2.12 to 2.36 Å (of which 2 O are now 2.66 to 2.73 Å away). At a charge of −1, with one unpaired electron and 84% of the atoms' spin on one Ti, it has 7 O at 2.03 to 2.54 Å, where Zr had 8 O at 2.12 to 2.36 Å (of which 1 O is now 2.64 Å away). At a charge of +3, with one unpaired electron and 76% of the atoms' spin on two O, it has 6 O at 1.88 to 2.14 Å, where Zr had 8 O at 2.12 to 2.36 Å (of which 2 O are now 2.56 to 2.88 Å away), and lies 0.6 Å off the site, and one O atom has moved 1.4 Å off its site, and two O have formed a bond of 1.35 Å.", "At a charge of +2 it or the atoms near it can rearrange, but the best such structure that was found misses being stable by 0.48 eV where it comes nearest: it has 8 O at 1.92 to 2.37 Å, where Zr had 8 O at 2.12 to 2.36 Å, and lies 0.3 Å off the site, and two O have formed a bond of 1.50 Å.", "These energies put the crystal 5 meV per atom above its competing phases of other formulas, which is within the functional's error, so it is taken as level with them, which narrows the chemical potentials' range or fixes them.", "Where Ti has a partly filled d or f shell, its levels are less sure, since r²SCAN misplaces such a shell. At a charge of −2 a state with two unpaired electrons lay lowest in PBEsol, but had some of its charge in a band. So the one that was kept, with no unpaired electrons, may be an excited state, and that charge more stable than it seems.", "The closed shell at a charge of +2 came out unstable beside a stable open one, from whose structure it wasn't started. So a lower form or spin of it may have been missed, and its energy and levels aren't settled.", "These numbers aren't settled, and are only for information. With the Fermi level at the valence-band top, the formation energy came out at −0.33 eV at a charge of +2.", "With the Fermi level at the valence-band top, the formation energy is 0.38 eV at a charge of +1 and 10.42 eV at −2. By these runs those charges are never stable, and in a larger cell the defect may not keep −2.", "O₂ is taken as no richer than at 1000 K and 1 bar, and all else is at 0 K. With the Fermi level near enough to the valence-band top, or less than 0.12 eV below the conduction-band bottom, its energy is below zero, so it would form until it had pushed the Fermi level back.", "Each charge's spin was chosen at a k-point that splits degenerate levels, and in PBEsol unless another came close there, so a higher one may be the true one. An electron that might trap itself beside it wasn't sought. Only the nearest neighbours are listed, so longer bonds may be left out. In such a compound of Ti, HSE06's gap may be too wide as well as too narrow, and the levels' depths err with it. The edges' error also passes into the formation energies of charged states, and of those with a shallow or localised carrier.", "With two or more holes, this defect may have a lower structure than the search found, since the atoms around it can then bond or move in more ways than were tried. So the values that this is likeliest to change aren't given, and the others are for the structures that were found."]}, "run_times": {"this_property": ["Our DFT code, r²SCAN single point (12 atoms, 90 k-points): 8 s on 4 vCPUs (AMD EPYC).", "Our DFT code, HSE06 single point with band energies (12 atoms, 40 k-points, bands at 6 k-points): 50 s on 16 vCPUs (AMD EPYC).", "Our DFT code, r²SCAN single point with band energies (12 atoms, 160 k-points, bands at 4 k-points): 12 s on 4 vCPUs (AMD EPYC).", "Our DFT code, r²SCAN DFPT Γ-point phonons, permittivity and Born charges with their ground state (12 atoms, 90 k-points, further k-points of its own for the field's response): 20 s on 16 vCPUs (AMD EPYC).", "pydefect, finite-size charge corrections, 37 runs: 2 to 7 s each on 4 vCPUs (AMD EPYC), summing to 2.2 min.", "Our DFT code, r²SCAN single point, 9 runs (96 atoms, 1 k-point): from 24 s to 59 s (spin-polarised, charged cell) on 4 vCPUs (Intel Xeon), summing to 5.9 min.", "Our DFT code, r²SCAN single point with band energies (12 atoms, 160 k-points, bands at 18 k-points): 25 s on 4 vCPUs (Intel Xeon).", "Its runs, timed or not, include those on the perfect crystal, and any on an element, but not those behind its hull of competing phases."]}}